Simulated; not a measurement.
{"formula": "Sr2Ge3O8", "space_group": "C2/m", "property": "spin–orbit splittings at the band edges", "method": {"name": "r²SCAN with spin–orbit coupling", "program": "dft", "known_error": "In our tests on 11 semiconductors with no atom heavier than tellurium, r²SCAN's split-off energies were typically 5% under the measured ones (in Carrier and Wei, arXiv:cond-mat/0403409), while its gaps are usually too narrow, and its spin splittings have had only one test against measurement (Sakano et al., arXiv:1205.3005)."}, "notes": ["The bands, and so the gap, were made self-consistent with spin–orbit coupling, with no atom moved.", "The crystal has an inversion, which with time reversal keeps every level twofold, so no band's spins are split.", "Coordinates of k are in the reciprocal axes of the conventional cell.", "The remaining notes are on the crystal's structure and ground state.", "The gap in r²SCAN is typically 20 to 30% too narrow, by our tests."], "values": {"r²SCAN_gap_without_the_coupling_eV": 3.51, "r²SCAN_gap_with_the_coupling_eV": 3.51, "valence_top_at": "zone-boundary point k = (1, 0, −0.5)", "conduction_bottom_at": "Γ", "valence_spin_splitting_meV": 0, "valence_spin_splitting_coefficient_α_eV_Å": 0, "conduction_spin_splitting_meV": 0, "conduction_spin_splitting_coefficient_α_eV_Å": 0}, "structure": {"cell": {"a": 11.768, "b": 5.972, "c": 4.97, "beta": 109.84}, "sites": [["Sr", "4i", 0.2778, 0, 0.8311], ["Ge", "2a", 0, 0, 0], ["Ge", "4h", 0, 0.2639, 0.5], ["O", "4i", 0.0936, 0, 0.3969], ["O", "4i", 0.3983, 0, 0.5254], ["O", "8j", 0.0904, 0.218, 0.8828]], "relaxed_in": "r²SCAN", "starting_structure": "a calculated one from the Alexandria database"}, "ground_state": {"method": "r²SCAN", "program": "dft", "energy_above_hull_meV_per_atom": 51, "magnetic_order": "none"}, "notes_on_the_results": {"notes": ["Without the coupling, neither edge is a threefold level that lies clear of the other bands, so no split-off energy is given."]}, "run_times": {"this_property": ["r²SCAN+SOC single point with band energies (13 atoms, 60 k-points, with a search for the band edges): 2.0 min on 16 vCPUs (AMD EPYC)."]}}